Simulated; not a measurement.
{"material": "amorphous Y₂O₃", "defect": "Ga in place of Y", "method": "These results are calculated by density functional theory, in the hybrid HSE06 unless a key names another functional. The film is modelled by 6 periodic cells, with no surface, which were chosen from 12 for a low energy and a wide gap. First the learned potential PET-MAD-S 1.6 quenched them from the melt at about 600 K/ps, with springs to keep hot anions from pairing. r²SCAN then aged each by keeping whichever of over 100 local disturbances lowered it, and r²SCAN+rVV10 relaxed it to zero stress. Plain r²SCAN then relaxed its atoms once more. Each site is a random Y atom of a cell. The film only relaxes about the defect, and isn't melted or annealed with it, so an impurity that was there during growth may be bonded otherwise. Our plane-wave PAW DFT code relaxed each charge at fixed volume and spin, first in r²SCAN (500 eV) from distorted starts and from the neighbouring charges' structures, and then in HSE06 (450 eV) from the best of those, at the k-point (¼, ¼, ¼), with Γ too for the band edges. Spin–orbit coupling and zero-point motion are left out. Charged cells have Kumagai and Oba's correction, and vertical levels that of Gake et al., both in our own code, with the film's dielectric constants from perturbation theory in r²SCAN, at Γ in one to three of its cells.", "known_error": "In our tests, mostly on vacancies, H and main-group guests in oxides and nitrides, a site's thermodynamic level in HSE06 moved by 0.05 eV in VASP at the same structures (root mean square), by 0.2 in a cell four times as large, and by 0.2 with 60% more starts, which moved a mean of six sites by 0.1. Most hardly moved, and a few by 1 eV or more. Those starts moved HSE06's vertical levels by 0.4 eV, and formation energies in both HSE06 and r²SCAN by 0.2, apart from two sites in Si₃N₄. Where we compared them, HSE06's gaps of such cells lay from about 1.5 eV under measured ones (SiO₂ and AlN) to about 1 over (Nb₂O₅), so whether a level near an edge is in a real film's gap isn't settled.", "check_against_measurements": "In HSE06, eleven vertical levels in amorphous oxides were 0.9 eV from measured absorption, photoemission and detrapping energies (root mean square), which misses our bar of 0.6, though an absorption also has the attraction that these leave out. The error in a change was 1.2 eV, against 2.1 for predicting none. HSE06's thermodynamic levels in two silicate glasses failed against redox potentials in melts: under 80% of pairs were in order, and changes were worse than predicting none. A melt compensates each charge and these cells don't, and the errors follow the defect's charge, by about 1 eV for each unit.", "definitions": "A level is the Fermi level at which two relaxed charges are equal in energy, whatever barrier lies between them. A vertical level keeps the atoms of its first charge, and has no attraction between electron and hole. Each method's edges are its own highest filled and lowest empty levels of the same cell with nothing added. They can be tail states, and they and the film's own traps can lie on the miscoordinated atoms that a fast quench leaves. U is the level at which a charge gains an electron less that at which it loses one. It is given only at sites where every carrier is on or beside the defect, and the spin on the Ga changes in both steps with no bond between anions made or broken, so its mean needn't be the difference of the mean levels. A carrier counts as spread if under about half of it lies in a sphere of 15 atoms' volume. So small a cell can't hold a shallow, hydrogen-like state. A state with no unpaired electron is spin-restricted. Each method has its own state of each charge, which is the lowest that it found, except that one with a spread carrier has to be 0.7 eV lower to count, and one with a carrier trapped elsewhere 0.5 eV. Charges that weren't tried can be lower, as the film itself can trap further carriers. A bond is any contact within 0.45 Å of the covalent radii's sum that no third atom bridges at over 80°. Formation energies have the Fermi level at the method's own valence edge, and exchange atoms with α-Ga and hcp Y. They leave out what the glass itself gained, where undoing the defect shows a gain. If the Ga held all the change, its formal valence would be the charge plus 3. An atom's spin or share is that in its Voronoi cell.", "charges_tried": ["+1", "0", "−1", "−2"], "site": "5 of 6", "place_angstrom": [5.09, 10.95, 1.5], "bonds_of_the_Y_that_was_there_in_r2scan": "O at 2.23, O at 2.25, O at 2.27, O at 2.28, O at 2.29, O at 2.42 Å", "the_host_cells_atoms_by_number_of_bonds_in_r2scan": {"O": {"3": 5, "4": 52, "5": 5, "6": 1}, "Y": {"5": 7, "6": 26, "7": 9}}, "structure_before_relaxing_made_from_the_r2scan_host": {"lattice_angstrom": [[11.606, -0.071, -0.115], [-0.07, 11.748, 0.019], [-0.113, 0.019, 11.492]], "positions_angstrom": {"O1": [10.02, 11.46, 0.29], "O2": [5.83, 6.68, 4.53], "O3": [5.12, 6.99, 0.14], "O4": [5.86, 2.16, 5.34], "O5": [7.75, 8.79, 0.05], "O6": [5.95, 8.96, 6.65], "O7": [10.16, 11.5, 8.87], "O8": [7.33, 9.49, 8.81], "O9": [3.07, 3.75, 8.38], "O10": [5.1, 6.6, 9.06], "O11": [9.35, 2.87, 2.49], "O12": [8.07, 8.99, 4.51], "O13": [7.64, 5.45, 11.16], "O14": [9.3, 3.18, 8.11], "O15": [1.24, 4.76, 2.59], "O16": [7.51, 0.63, 9.1], "O17": [7.93, 6.79, 2.24], "O18": [1.16, 11.25, 11.47], "O19": [6.03, 9.17, 2.44], "O20": [0.23, 3.73, 6.17], "O21": [3.71, 4.1, 11.32], "O22": [0.75, 6.33, 7.71], "O23": [4.55, 1.02, 8.85], "O24": [3.56, 6.6, 2.32], "O25": [1.36, 7.39, 4.32], "O26": [1.28, 2.33, 0.4], "O27": [5.48, 4.69, 6.63], "O28": [10.47, 6.17, 4.54], "O29": [8.05, 6.95, 6.63], "O30": [3.5, 7.1, 6.79], "O31": [1.9, 6.81, 10.3], "O32": [2.93, 2.12, 5.91], "O33": [4.46, 9.83, 8.83], "O34": [0.55, 2.98, 9.22], "O35": [1.55, 0.53, 8.9], "O36": [5.76, 4.65, 2.21], "O37": [11.71, 2.28, 3.41], "O38": [7.71, 11.38, 6.36], "O39": [3.32, 11.13, 2.91], "O40": [9.93, 2.49, 11.21], "O41": [8.01, 4.54, 4.17], "O42": [1.34, 8.44, 1.75], "O43": [7.36, 2.76, 0.34], "O44": [10.38, 8.77, 10.64], "O45": [3.64, 4.59, 4.29], "O46": [10.52, 8.72, 7.36], "O47": [6.99, 11.58, 0.38], "O48": [9.33, 1.84, 5.33], "O49": [1.23, 9.65, 5.9], "O50": [4.47, 11.13, 6.07], "O51": [4.02, 9.57, 11.51], "O52": [10.23, 5.37, 1.35], "O53": [5.89, 11.7, 3.49], "O54": [3.1, 2.28, 2.96], "O55": [11.45, 0.51, 6.31], "O56": [3.75, 8.88, 4.64], "O57": [10.14, 8.36, 1.98], "O58": [1.7, 9.36, 8.74], "O59": [6.21, 3.4, 9.33], "O60": [-1.37, 5.92, 9.82], "O61": [0.49, 11.15, 2.89], "O62": [3.98, 0.79, 0.1], "O63": [8.89, 11.62, 3.09], "Y64": [11.05, 4.48, 8.16], "Y65": [1.29, 2.04, 7.31], "Y66": [5.9, 6.76, 6.98], "Y67": [10.87, 0.44, 4.15], "Y68": [3.0, 7.7, 0.5], "Y69": [3.5, 4.34, 1.99], "Y70": [5.75, 9.66, 4.62], "Y71": [9.14, 1.1, 7.5], "Y72": [5.92, 11.11, 7.82], "Y73": [2.93, 10.94, 10.0], "Y74": [8.73, 1.19, 1.16], "Y75": [2.66, 2.59, 10.25], "Y76": [8.31, 9.07, 6.86], "Y77": [11.31, 3.44, 1.38], "Y78": [1.81, 3.44, 4.46], "Y79": [5.71, 8.55, 10.22], "Y80": [5.97, 1.46, 10.52], "Y81": [1.9, 9.57, 3.72], "Y82": [8.55, 10.51, 10.28], "Y83": [10.03, 3.69, 4.56], "Y84": [9.22, 7.06, 0.11], "Y85": [4.16, 0.9, 4.5], "Y86": [3.44, 6.72, 4.57], "Y87": [11.41, 0.99, 10.36], "Y88": [11.44, 9.84, 0.88], "Y89": [5.53, 5.09, 10.64], "Y90": [0.03, 6.72, 2.7], "Y91": [8.31, 6.74, 4.47], "Y92": [8.25, 9.46, 2.32], "Y93": [2.88, 5.96, 8.52], "Y94": [5.84, 4.29, 4.56], "Y95": [0.21, 10.6, 7.73], "Y96": [4.86, 2.85, 7.46], "Y97": [8.44, 3.7, 10.05], "Y98": [0.1, 7.53, 6.05], "Y99": [5.78, 7.0, 2.2], "Y100": [7.98, 4.49, 1.81], "Y101": [2.11, 0.73, 1.7], "Y102": [7.55, 0.89, 4.58], "Y103": [3.33, 9.3, 6.91], "Y104": [0.04, 7.68, 9.42], "Ga105": [5.09, 10.95, 1.5]}}, "gap_in_hse06_ev": 5.01, "gap_in_r2scan_ev": 3.98, "levels": [{"charges": "+1/0", "above_valence_edge_in_hse06_ev": 0.59, "below_conduction_edge_in_hse06_ev": 4.42, "above_valence_edge_in_r2scan_ev": -0.12, "notes_on_hse06": ["Here the spin changes on the atoms beside the Ga, and hardly on the Ga itself."]}, {"charges": "0/−1", "above_valence_edge_in_hse06_ev": 4.56, "below_conduction_edge_in_hse06_ev": 0.45, "above_valence_edge_in_r2scan_ev": 3.72}, {"charges": "−1/−2", "above_valence_edge_in_hse06_ev": 3.75, "below_conduction_edge_in_hse06_ev": 1.26, "above_valence_edge_in_r2scan_ev": 3.06}, {"charges": "0/−2", "above_valence_edge_in_hse06_ev": 4.16, "below_conduction_edge_in_hse06_ev": 0.85, "above_valence_edge_in_r2scan_ev": 3.39}], "vertical_levels": [{"from_charge": "+1", "to_charge": "0", "above_valence_edge_in_hse06_ev": 2.3, "below_conduction_edge_in_hse06_ev": 2.71}, {"from_charge": "−1", "to_charge": "0", "above_valence_edge_in_hse06_ev": 2.5, "below_conduction_edge_in_hse06_ev": 2.51}, {"from_charge": "−1", "to_charge": "−2", "above_valence_edge_in_hse06_ev": 5.2, "below_conduction_edge_in_hse06_ev": -0.19, "notes_on_hse06": ["Here it lies within the conduction band."]}, {"from_charge": "−2", "to_charge": "−1", "above_valence_edge_in_hse06_ev": 2.21, "below_conduction_edge_in_hse06_ev": 2.8}], "u_by_charge_in_hse06_ev": {"−1": -0.81}, "states_in_hse06": [{"charge": "+1", "unpaired_electrons": 1, "carriers": "on or beside the defect", "lowest_of_the_charges_tried_at_fermi_levels": "below 0.59 eV", "formation_energy_in_r2scan_ev": 4.97, "correction_included_in_hse06_ev": -0.04, "bonds_of_the_added_Ga": "O at 1.86, O at 1.89, O at 1.93, O at 1.95, O at 2.21 Å", "atoms_with_most_spin": [{"atom": "O47", "spin": 0.75, "from_the_added_atom_angstrom": 1.9, "bonds": "Ga at 1.95, Y at 2.50, Y at 2.54 Å"}, {"atom": "O53", "spin": 0.16, "from_the_added_atom_angstrom": 2.2, "bonds": "Y at 2.15, Ga at 2.21, Y at 2.31, Y at 2.32 Å"}, {"atom": "O16", "spin": 0.11, "from_the_added_atom_angstrom": 4.3, "bonds": "Y at 2.15, Y at 2.26, Y at 2.50 Å"}], "other_minima": [{"uncorrected_energy_over_this_in_hse06_ev": -0.08, "unpaired_electrons": 1, "carriers": "some trapped elsewhere in the film"}], "unpaired_electrons_tried_in_either_method": [1], "starts": {"HSE06": 3, "r²SCAN": 9}, "largest_force_ev_per_angstrom": 0.027, "relaxed_positions_of_atoms_that_moved_over_0.15_angstrom": {"O8": [7.39, 9.35, 8.8], "O16": [7.28, 0.19, 9.91], "O21": [3.6, 4.28, 11.31], "O23": [4.74, 0.98, 8.71], "O38": [7.8, 11.5, 6.55], "O39": [3.46, 11.03, 2.72], "O47": [6.47, 11.62, 1.05], "O51": [4.11, 9.76, 11.67], "O62": [3.7, 1.07, -0.18], "Y71": [9.44, 1.18, 7.29], "Y75": [2.49, 2.77, 10.29], "Y80": [5.73, 1.48, 10.66], "Y82": [8.77, 10.31, 10.16], "Y97": [8.32, 3.59, 10.06], "Y101": [2.24, 0.71, 1.56], "Ga105": [5.0, 10.55, 1.75]}}, {"charge": "0", "unpaired_electrons": 0, "lowest_of_the_charges_tried_at_fermi_levels": "above 0.59 eV and below 4.16 eV", "formation_energy_in_r2scan_ev": 4.85, "bonds_of_the_added_Ga": "O at 1.89, O at 1.91, O at 1.95, O at 2.01, O at 2.19 Å", "unpaired_electrons_tried_in_either_method": [0], "starts": {"HSE06": 2, "r²SCAN": 11}, "largest_force_ev_per_angstrom": 0.025, "relaxed_positions_of_atoms_that_moved_over_0.15_angstrom": {"O13": [7.7, 5.28, 11.1], "O16": [7.61, 0.9, 9.25], "O21": [3.52, 4.42, 11.3], "O23": [4.67, 0.9, 8.73], "O31": [2.02, 7.05, 10.28], "O34": [0.45, 3.09, 9.26], "O37": [11.6, 2.4, 3.49], "O39": [3.53, 11.03, 2.66], "O43": [7.22, 2.63, 0.41], "O47": [6.56, 11.54, 0.68], "O51": [4.13, 9.8, 11.62], "O58": [1.74, 9.51, 8.65], "O59": [5.94, 3.36, 9.46], "O60": [-1.21, 6.15, 9.88], "O62": [3.72, 1.13, -0.18], "Y64": [10.95, 4.61, 8.25], "Y68": [3.08, 7.86, 0.53], "Y74": [8.6, 1.1, 1.17], "Y75": [2.49, 2.83, 10.31], "Y79": [5.76, 8.69, 10.28], "Y80": [5.76, 1.37, 10.64], "Y82": [8.84, 10.31, 10.17], "Y97": [8.18, 3.33, 10.01], "Y101": [2.29, 0.7, 1.54], "Y104": [0.16, 7.82, 9.41], "Ga105": [5.17, 10.68, 1.67]}}, {"charge": "−1", "unpaired_electrons": 1, "carriers": "on or beside the defect", "formation_energy_in_r2scan_ev": 8.56, "correction_included_in_hse06_ev": 0.19, "bonds_of_the_added_Ga": "O at 1.92, O at 1.96, O at 2.10, O at 2.18 Å", "atoms_with_most_spin": [{"atom": "Ga105", "spin": 0.5}], "unpaired_electrons_tried_in_either_method": [1], "starts": {"HSE06": 1, "r²SCAN": 18}, "largest_force_ev_per_angstrom": 0.016, "relaxed_positions_of_atoms_that_moved_over_0.15_angstrom": {"O3": [5.18, 7.14, 0.19], "O5": [7.86, 8.69, 0.0], "O8": [7.37, 9.65, 8.8], "O13": [7.71, 5.26, 11.08], "O16": [7.44, 1.18, 8.87], "O21": [3.47, 4.5, 11.3], "O23": [4.61, 0.88, 8.77], "O27": [5.62, 4.62, 6.67], "O31": [2.0, 7.06, 10.27], "O39": [3.4, 11.03, 2.84], "O43": [7.24, 2.6, 0.42], "O47": [7.31, 11.5, -0.04], "O51": [4.04, 9.75, 11.6], "O55": [11.54, 0.6, 6.2], "O58": [1.73, 9.52, 8.64], "O59": [5.85, 3.38, 9.54], "O60": [-1.21, 6.17, 9.86], "O62": [3.73, 1.17, -0.18], "Y64": [10.98, 4.62, 8.25], "Y73": [2.95, 11.08, 9.92], "Y75": [2.55, 2.85, 10.31], "Y79": [5.76, 8.73, 10.32], "Y80": [5.81, 1.3, 10.68], "Y82": [8.76, 10.38, 10.29], "Y84": [9.31, 6.96, 0.02], "Y95": [0.22, 10.72, 7.64], "Y97": [8.14, 3.32, 9.93], "Y101": [2.31, 0.71, 1.54], "Y104": [0.15, 7.86, 9.4], "Ga105": [5.0, 10.71, 1.75]}}, {"charge": "−2", "unpaired_electrons": 0, "carriers": "on or beside the defect", "lowest_of_the_charges_tried_at_fermi_levels": "above 4.16 eV", "formation_energy_in_r2scan_ev": 11.62, "correction_included_in_hse06_ev": 0.56, "bonds_of_the_added_Ga": "O at 2.02, O at 2.06, O at 2.23, Y at 3.31 Å", "other_minima": [{"uncorrected_energy_over_this_in_hse06_ev": 0.98, "unpaired_electrons": 2, "carriers": "some trapped elsewhere in the film"}], "unpaired_electrons_tried_in_either_method": [0, 2], "starts": {"HSE06": 2, "r²SCAN": 22}, "largest_force_ev_per_angstrom": 0.023, "relaxed_positions_of_atoms_that_moved_over_0.15_angstrom": {"O3": [5.2, 7.11, 0.21], "O5": [7.86, 8.67, 0.01], "O8": [7.37, 9.66, 8.8], "O13": [7.7, 5.25, 11.09], "O16": [7.43, 1.25, 8.82], "O21": [3.47, 4.53, 11.34], "O23": [4.64, 0.87, 8.78], "O27": [5.63, 4.63, 6.71], "O31": [1.93, 6.95, 10.24], "O43": [7.23, 2.59, 0.43], "O47": [7.38, 11.54, -0.13], "O51": [3.85, 9.54, 11.32], "O53": [5.9, 11.62, 3.64], "O55": [11.54, 0.59, 6.19], "O58": [1.72, 9.49, 8.62], "O59": [5.83, 3.37, 9.57], "O60": [-1.23, 6.16, 9.84], "O62": [3.68, 1.22, -0.26], "Y64": [10.98, 4.62, 8.25], "Y75": [2.52, 2.9, 10.34], "Y79": [5.69, 8.73, 10.31], "Y80": [5.78, 1.27, 10.73], "Y82": [8.76, 10.35, 10.29], "Y84": [9.3, 6.95, 0.02], "Y89": [5.51, 5.19, 10.76], "Y96": [4.9, 2.81, 7.61], "Y97": [8.12, 3.29, 9.93], "Y101": [2.42, 0.69, 1.52], "Y104": [0.13, 7.84, 9.38], "Ga105": [5.2, 11.03, 1.84]}}]}